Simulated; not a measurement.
{"material": "amorphous SiO₂/largely crystalline HfO₂ with an oxide layer of Al, at 10.9×10¹⁴ cations/cm²", "family": "thinner and thicker dipole layers between amorphous silica and largely crystalline hafnia", "design": {"dopant": "Al", "codopant": null, "share": 50, "cations": 12}, "added_cations_1e14_per_cm2": {"Al": 10.88}, "method": "Learned potentials made this structure. NEP89 quenched the two films, and PET-MAD relaxed them, and then, with every mass set to 25 u, melted the middle of the stack at 5000 K, held it at 3200 K for 4.5 ps, cooled it to 1400 K in 9 ps and then to 100 K, and relaxed it. r²SCAN in our DFT code at 500 eV (PAW, Γ point, dipole correction) then relaxed it for up to 12 steps, towards 0.12 eV/Å. Atoms tagged 0 stayed where the potentials put them, and those tagged 2 moved as one body. The undoped stacks' and crystalline oxides' values were calculated beforehand in our DFT code, with the same PAW files. A threshold shift is the vacuum step of a blank, which is the same stack with a layer of HfO₂, less this stack's. The blank's layer has as many cations as this one. What HSE06 adds to the blank is taken from a blank with eight. No cell was tested for whether bonds still join the silica to the hafnia.", "check_against_measurements": {"summary": "At these doses this method failed its check, on La, Al and Y. With 4 cations their shifts from the blank were 0.165 V off (root mean square), where predicting no shift gives 0.166, and with 12 they were 0.37 V off, against 0.29. From the stack with no layer, which wasn't the check's zero, they were 0.05 and 0.20 V off. At both doses the three came out in the measured order, and differences between them were 0.04 and 0.31 V off, against 0.26 and 0.47 for predicting none. The measured values were interpolated or scaled from other doses. The other elements, and the gap, thickness and energy, are unchecked.", "properties": {}}, "limits": "There is no silicon channel, gate metal or fixed charge, and the layer was put at the interface by hand. The potentials have no explicit long-range electrostatics. PET-MAD's energies favour large dipoles more than r²SCAN's do, so it probably exaggerates differences between layers. The slab's free faces can set its gap. The melt's height is fixed by an assumed volume for each oxide, which the added thickness mostly repeats.", "zero_of_the_shifts": "The blank only adds HfO₂ to HfO₂, which should shift nothing, yet its vacuum step lies 0.41 ± 0.05 V from that of the stack with no layer, for an unknown cause. So the zero of these shifts is unsure by about that much, and those from the blank were mostly more negative than the measured ones.", "cells": 125, "threshold_shift_V": {"mean": 0.295, "standard_error": 0.088}, "added_thickness_angstrom": {"mean": 2.926, "standard_error": 0.021}, "slab_gap_r2SCAN_plus_HSE06_opening_eV": {"mean": 4.836, "standard_error": 0.051}, "energy_per_cation_from_crystalline_oxide_eV": {"mean": 0.396, "standard_error": 0.018}, "single_cells_shifts_V": [-0.41, 0.84, 0.47, 1.66, 0.44, 0.62, -0.7, -1.11, 0.75, 2.93, -0.62, -1.04, 0.09, 0.37, 0.4, 1.63, -0.52, -1.01, 0.45, -0.82, 0.23, 1.28, -0.98, -0.21, 0.86, -0.03, 1.24, -1.46, -0.02, -0.78, 0.84, -0.21, 1.36, 0.5, 1.95, 1.26, 0.16, 0.23, 0.81, 0.95, -0.25, 2.03, 0.89, 0.93, 0.5, 1.5, 0.1, 1.37, 1.39, -0.14, -0.56, 1.53, -0.83, 1.06, -1.32, 0.25, 1.01, 1.0, 0.53, 0.89, 0.85, 0.51, -1.77, -0.23, -0.36, 0.37, 0.7, 1.59, 0.36, 0.64, -2.24, 0.3, 0.05, 0.5, 1.94, 0.22, -2.39, 1.66, 2.02, 1.04, 0.92, -0.43, 1.06, -1.79, -0.57, 0.64, 0.54, 0.7, 1.03, -0.26, -1.18, 0.32, 0.39, -0.55, -0.66, -2.0, 1.09, 0.97, 1.25, 1.27, 2.82, 0.95, -1.0, 0.33, -1.57, -0.49, 0.77, -0.55, -0.91, 0.33, 0.72, 0.23, 0.47, 1.06, -0.0, 0.3, 0.86, 0.19, -0.27, 0.36, 0.6, -1.33, 0.56, 0.32, -0.65], "report": "Means over 125 cells, each ± its standard error. Learned potentials melted, quenched and relaxed them, and r²SCAN relaxed their middles further.\nLeft out: 3 because the gap was under 0.2 eV.\nThreshold shift from the blank: +0.29 ± 0.09 V. Single cells scatter by 0.99 V, with quartiles of −0.36, +0.39 and +0.93 V.\nThat is a dipole of +0.07 ± 0.02 D for each added cation, counted positive where the hafnia's side is positive.\nFrom the stack with no layer, the shift would be +0.72 ± 0.09 V. At this dose that zero came nearer the measurements, on the three elements that were compared.\nFormal ionic charges on the same atoms, with no electronic screening, would give +0.23 ± 0.28 V from the blank.\nIn 4 of the cells, HSE06 at fixed atoms moves the shift by +0.01 ± 0.01 V. That isn't included.\nMeasured with Al alone, in other stacks: +40 mV for each 10¹⁴/cm² (Suarez-Segovia et al., IEEE Electron Device Letters), and +0.12 V for 0.56 nm of its oxide (Zheng et al., IEEE Transactions on Electron Devices, 2022).\nAl: effective coordination number 4.1, with Al–O bonds of 1.79 Å. Of its oxygens, 36% also bind Si and 54% Hf. Its depths have a standard deviation of 1.8 Å.\nAgainst the stack with no layer, Si–O–Si bridges change by −2.4 ± 0.2 a cell, and oxygens on just one Si by +4.9 ± 0.4. Against the blank, whose HfO₂ itself opens about two bridges, they change by +0.0 ± 0.2 and −0.0 ± 0.4.\nThickness added to the stack with no layer: +2.93 ± 0.02 Å. The melt was held 2.88 Å taller, by an assumed 26.5 Å³ for each added cation with its oxygen, so this thickness mostly repeats an input.\nGap of the whole slab: 4.84 ± 0.05 eV, against 5.11 in the blank. It is r²SCAN's mean of 3.78 eV, plus the 1.06 eV that HSE06 adds in 4 of the cells.\nIn r²SCAN the highest filled state lies 95% on O, with 18% in the two unmelted outer layers. In r²SCAN the lowest empty state lies 54% on Hf, 42% on O, with 78% in the two unmelted outer layers. A state's shares are as our DFT code divides it among the atoms, and another division would give other shares.\nEnergy to take in a cation from Al₂O₃ (space group 167, relaxed in r²SCAN in VASP): +0.40 ± 0.02 eV. It includes what the fast quench leaves in the glass.\nThe blank's layer has as many cations as this one. What HSE06 adds to the blank is taken from a blank with eight. No cell was tested for whether bonds still join the silica to the hafnia.\nr²SCAN's root mean square force on the melted atoms was 0.21 eV/Å before it relaxed them. The largest force left in a cell has a median of 0.10 eV/Å, and is at most 3.13.", "run_times": ["melt and quench of 2 cells with the learned potential PET-MAD, 64 runs (174 atoms): 3,056 to 6,190 s each on 4 vCPUs (AMD EPYC).", "r²SCAN relaxation in our DFT code, 128 runs (174 atoms): 103 to 1,002 s each on 16 vCPUs (AMD EPYC, Intel Xeon).", "HSE06 single point in our DFT code, 4 runs (174 atoms): 357 to 930 s each on 16 vCPUs (AMD EPYC, Intel Xeon)."]}